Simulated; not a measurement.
{"formula": "Sn3Se2S2", "space_group": "C2/m", "property": "Seebeck coefficient against doping and temperature", "of": {"carriers": "holes"}, "method": {"name": "Boltzmann equation at a constant relaxation time, on r²SCAN's bands with spin–orbit coupling and without rVV10", "program": "The DFT code and BoltzTraP2 26.3.1", "known_error": "In our tests on 18 doped crystals with gaps under 1 eV in r²SCAN, it missed 76 measured coefficients by 24 μV/K in the median, and nine in ten by under 100. Our checks add no k-points between the lines that a note describes, so a value can occasionally be off by several times what they show, above all where many bands cross near an edge, as in a supercell."}, "notes": ["The undoped values hang on the gap, and the coefficient above all on the assumption that electrons and holes have the same relaxation time. At 300 K they hold only for a perfect crystal, since a real one's defects can outnumber so few carriers.", "Each mass is that of one parabolic band with as many holes and the same conductivity or Seebeck coefficient. Those are of the holes alone, and count the undoped crystal's own among them.", "The values without an axis are for grains of all orientations side by side. In so low a symmetry the axes are the conductivity's principal ones, which are found anew at each doping and temperature.", "While one sign of carrier conducts, the coefficient depends on how the relaxation time changes with energy, and not on its length. The second set of values has scattering in proportion to the density of states, which in doped crystals missed measurements by more, nearly always falling short, and sometimes had the wrong sign.", "The highest power factor is sought among the dopings of 10¹⁷ to 10²¹ per cm³ that give the coefficient the carriers' own sign, and leave the Fermi level within 0.5 eV of the gap.", "Doping only moves the Fermi level in the static crystal's bands, which is crude at 10²¹ per cm³. Phonon drag and polarons are left out, and whether the crystal can be so doped or so heated isn't calculated."], "caution": "Some of these results are doubtful; see the notes after them.", "structure": {"cell": {"a": 12.36, "b": 3.861, "c": 9.126, "beta": 116.39}, "sites": [["Sn", "2a", 0, 0, 0], ["Sn", "4i", 0.206, 0, 0.7266], ["Se", "4i", 0.1508, 0, 0.3156], ["S", "4i", 0.3713, 0, 0.0372]], "relaxed_in": "r²SCAN+rVV10", "starting_structure": "a calculated one from the Alexandria database"}, "values": {"net_doping_per_cm3": [1e+18, 1e+19, 1e+20, 1e+21], "seebeck_coefficient_microvolt_per_K": {"300 K": [540, 342, 153, 35], "600 K": [507, 418, 225, 72], "900 K": [-129, 325, 273, 107]}, "seebeck_coefficient_with_scattering_by_density_of_states_microvolt_per_K": {"300 K": [512, 315, 128, -11], "600 K": [243, 376, 185, 11], "900 K": [-332, 53, 216, 44]}, "seebeck_coefficient_by_axis_microvolt_per_K": {"best conducting": {"300 K": [533, 336, 146, 22], "600 K": [578, 406, 211, 45], "900 K": [-238, 406, 251, 153]}, "second": {"300 K": [538, 341, 151, 60], "600 K": [463, 409, 215, 114], "900 K": [-214, 281, 321, 74]}, "third": {"300 K": [559, 362, 174, 19], "600 K": [426, 453, 263, 45], "900 K": [236, 256, 251, 71]}}, "conductivity_over_relaxation_time_1e18_per_ohm_m_s": {"300 K": [0.027, 0.27, 2.7, 21], "600 K": [0.029, 0.26, 2.5, 19], "900 K": [0.19, 0.27, 2.2, 17]}, "conductivity_over_relaxation_time_by_axis_1e18_per_ohm_m_s": {"best conducting": {"300 K": [0.044, 0.44, 4.2, 26], "600 K": [0.04, 0.38, 3.7, 23], "900 K": [0.26, 0.34, 3.0, 22]}, "second": {"300 K": [0.022, 0.22, 2.2, 23], "600 K": [0.024, 0.2, 2.0, 22], "900 K": [0.2, 0.27, 2.0, 19]}, "third": {"300 K": [0.016, 0.16, 1.7, 15], "600 K": [0.023, 0.19, 1.9, 13], "900 K": [0.12, 0.22, 1.6, 11]}}, "undoped_seebeck_coefficient_microvolt_per_K": {"300 K": -472, "600 K": -262, "900 K": -204}, "undoped_seebeck_coefficient_with_scattering_by_density_of_states_microvolt_per_K": {"300 K": -918, "600 K": -494, "900 K": -350}, "undoped_seebeck_coefficient_by_axis_microvolt_per_K": {"best conducting": {"300 K": -853, "600 K": -438, "900 K": -293}, "second": {"300 K": -575, "600 K": -335, "900 K": -279}, "third": {"300 K": 644, "600 K": 312, "900 K": 165}}, "undoped_conductivity_over_relaxation_time_1e18_per_ohm_m_s": {"300 K": 1.9e-05, "600 K": 0.017, "900 K": 0.21}, "undoped_conductivity_over_relaxation_time_by_axis_1e18_per_ohm_m_s": {"best conducting": {"300 K": 2.5e-05, "600 K": 0.023, "900 K": 0.29}, "second": {"300 K": 2.1e-05, "600 K": 0.019, "900 K": 0.22}, "third": {"300 K": 1e-05, "600 K": 0.0095, "900 K": 0.12}}, "undoped_carriers_of_each_sign_per_cm3": {"300 K": 190000000000000.0, "600 K": 1.8e+17, "900 K": 2.4e+18}, "fermi_level_below_the_valence_band_top_eV": {"300 K": [-0.1, -0.04, 0.04, 0.24], "600 K": [-0.25, -0.13, 0.0, 0.22], "900 K": [-0.34, -0.25, -0.06, 0.19]}, "conductivity_mass_in_electron_masses": {"300 K": [1.0, 1.0, 1.0, 1.3], "600 K": [1.1, 1.1, 1.1, 1.5], "900 K": [1.2, 1.2, 1.3, 1.6]}, "seebeck_mass_in_electron_masses": {"300 K": [1.4, 1.4, 1.4, 1.2], "600 K": [1.3, 1.3, 1.3, 1.2], "900 K": [1.3, 1.3, 1.3, 1.3]}, "highest_power_factor_over_relaxation_time_1e10_W_per_m_K2_s": {"300 K": 6.4, "600 K": 14, "900 K": 22}, "doping_at_that_power_factor_per_cm3": {"300 K": 1e+20, "600 K": 2e+20, "900 K": 4e+20}, "seebeck_coefficient_at_that_power_factor_microvolt_per_K": {"300 K": 153, "600 K": 156, "900 K": 163}, "gap_of_these_bands_eV": 0.61}, "ground_state": {"method": "r²SCAN+rVV10", "program": "dft", "energy_above_hull_meV_per_atom": 44, "magnetic_order": "none"}, "notes_on_the_results": {"notes": ["The undoped crystal's own electrons and holes change the coefficient by 10 μV/K or more up to 10¹⁸ per cm³ at 600 K and up to 10¹⁹ at 900 K, and the second set's often at heavier doping and lower temperature too. Those values, of which some even have their sign reversed, hang on the gap, and on giving electrons and holes the same relaxation time. r²SCAN usually makes a gap too narrow. HSE06 gives these bands a gap of 0.94 eV.", "The bands have a gap of 0.61 eV, against a gap of 0.62 eV without spin–orbit coupling.", "Within 0.3 eV of their top, the valence bands have maxima at the zone-boundary point k = (1, 0, −0.5) (one valley). Here k is in the reciprocal axes of the conventional cell. Valleys with a barrier of under 15 meV between them count as one. Where two bands cross, the interpolation can make the crossing look like a valley.", "The sums count the calculated bands' states within 1.2 eV of the band edges, with BoltzTraP2's limit on the Fermi function's argument (fd._FD_XMAX) set to 60. For the second set, our script finds the mean squared velocity at each energy in bins of 0.005 meV, on up to eight randomly shifted k-meshes.", "BoltzTraP2 interpolated the bands from 1,479 k-points that symmetry leaves distinct, and misses further points near the edges by about 1 meV. The crystal's lattice planes lie up to 8.2 Å apart, so each k-point near a band edge was put on a line of 16 across the zone, at right angles to those planes. As a check, the sums were repeated with lines of half as many, and with a Fourier series that is smoother from one line to the next, each time with other random shifts. That changes the given tables of Seebeck coefficients and conductivities by 1% or less, with a coefficient's size taken as at least 86 μV/K and at most 500.", "The remaining notes are on the crystal's structure and ground state.", "The crystal's relaxation began in space group P-1 with 7 atoms in the primitive cell, and ended within 0.03 Å of the higher symmetry of space group C2/m.", "At its size, the gap in r²SCAN+rVV10 is typically 20 to 40% too narrow, by our tests, and can be under half the real one."]}, "run_times": {"this_property": ["r²SCAN single point (7 atoms, 60 k-points): 9 s on 4 vCPUs (AMD EPYC).", "r²SCAN single point (7 atoms, 240 k-points): 9 s on 16 vCPUs (AMD EPYC).", "r²SCAN single point with band energies (7 atoms, 120 k-points, bands at 365 k-points): 13 s on 16 vCPUs (AMD EPYC).", "r²SCAN single point with band energies (7 atoms, 120 k-points, bands at 45 k-points): 15 s on 4 vCPUs (AMD EPYC).", "r²SCAN+SOC single point with band energies, 3 runs (7 atoms, 112 k-points): from 20 s (bands at 122 k-points) to 44 s (bands at 135 k-points) on 16 vCPUs, summing to 91 s.", "r²SCAN+SOC single point with band energies, 5 runs (7 atoms, 112 k-points): from 4.0 min to 5.9 min (both of those: bands at 203 k-points) on 4 vCPUs (Intel Xeon), summing to 23 min.", "BoltzTraP2, band interpolation and Boltzmann transport, 3 runs (7 atoms, 5 bands): from 22 s to 37 s (both of those: 1,479 irreducible k-points) on 4 vCPUs (AMD EPYC), summing to 88 s.", "BoltzTraP2, band interpolation and search for valleys (7 atoms, 5 bands, 471 irreducible k-points): 6 s on 4 vCPUs (Intel Xeon).", "Together these used 2.2 vCPU-hours."]}}